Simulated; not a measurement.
{"formula": "Ti4Co2Ge5", "space_group": "Ibam", "property": "magnetic ground state among collinear orders", "method": {"name": "r²SCAN", "program": "dft", "known_error": "On metals of V to Ni other than oxides and halides in our tests, it told rightly whether a magnet has a net moment or is an antiferromagnet in 82 of 96, made strong magnets' net moments 14% too large on average, and gave moments to 13 of 22 that have no magnetic order. Its competing phases and elements may have used any of our builds. Put on one zero, their energies agreed within 0.13 meV per atom in nine of ten, but about one magnetic run in fifty ended in another state."}, "notes": ["The moments are spins alone, and a site's is that within a sphere whose radius is about 0.4 of its atom's shortest bond.", "A label such as Ti1 counts that element's sites, in the structure's order.", "The polarisation is averaged over about 0.1 eV.", "Moments that are too large can reverse the polarisation's sign, as they do in iron.", "r²SCAN puts the magnetic metals Cr, Fe and Co too low in energy beside many of their compounds, so one that has been made can seem unstable, most of all where that element is among its competing phases.", "In our tests r²SCAN made most magnetic metals' net moments too large, a few by over half. A weak moment can be several times too large, and even a large one may not be real."], "caution": "Some of these results are doubtful; see the notes after them.", "structure": {"cell": {"a": 7.747, "b": 16.171, "c": 5.102}, "sites": [["Ti", "8j", 0.0962, 0.1428, 0], ["Ti", "8j", 0.2226, 0.4421, 0], ["Co", "8g", 0, 0.2951, 0.25], ["Ge", "4a", 0, 0, 0.25], ["Ge", "8j", 0.1006, 0.5878, 0], ["Ge", "8j", 0.2088, 0.7871, 0]], "relaxed_in": "r²SCAN", "starting_structure": "a calculated one from the Alexandria database"}, "values": {"magnetic_order": "ferrimagnetic", "kind_of_order_is_decided_in_this_method": false, "net_moment_μB_per_formula_unit": 1.29, "magnetisation_T": 0.094, "site_moments_μB": {"Ti1": 0.21, "Ti2": [0.07, -0.07], "Co": {"from": -1.03, "to": 1.07}}, "spin_polarisation_at_fermi_level_percent": 8, "list_of_orders": [{"order": "the ground state's order (spins opposed in half of the Co–Co pairs at 2.55 Å, 1/4 of the Co–Ti1 pairs at 2.87 Å, none of the Ti1–Ti1 pairs at 2.95 Å and half of the Co–Co pairs at 4.14 Å)", "energy_meV_per_magnetic_atom": -0.5}, {"order": "parallel spins", "energy_meV_per_magnetic_atom": 0}, {"order": "spins opposed in none of the Co–Co pairs at 2.55 Å, none of the Co–Ti1 pairs at 2.87 Å, none of the Ti1–Ti1 pairs at 2.95 Å and 1/4 of the Co–Co pairs at 4.14 Å (0.3 μB on only 3/4 of the Ti)", "energy_meV_per_magnetic_atom": 0.4}, {"order": "spins opposed in all of the Co–Co pairs at 2.55 Å and half at 4.14 Å (no moment on Ti)", "energy_meV_per_magnetic_atom": 1.9}]}, "ground_state": {"method": "r²SCAN", "program": "dft", "energy_above_hull_meV_per_atom": 95}, "notes_on_the_results": {"notes": ["By their coarse meshes of k-points, the list's energies can be several meV off.", "The magnetic order is undecided, since the lowest states are too close to rank with confidence. One of them has opposed spins and no net moment, and the values are for another. Spins are opposed in half of the Co–Co pairs at 2.55 Å.", "No state is clearly lower than this one, of those found from 19 collinear starts. The list's distances and energies, per Co, are from rougher runs with fewer k-points, on the structure relaxed from parallel spins. With the two compared states relaxed and with the full k-points, this state lies 4.4 meV per Co below parallel spins. The list leaves out further states, from +0.8 up.", "In its magnetic order, a distortion strains the crystal by up to 0.3% and shifts atoms by up to 0.03 Å, which is averaged out in the structure that is given."]}}